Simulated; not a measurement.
{"material": "amorphous AlNbO₄ on monolayer WS₂", "family": "amorphous insulators on monolayer channels", "design": {"channel": "WS2", "host": "Al", "guest": "Nb", "share": 0.5, "nitrogen": 0}, "what": "one cell of amorphous AlNbO₄", "formula": "Al18Nb18O72", "method": "Quenched from the melt with the learned potential PET-MAD, which also gave the vibrations, and relaxed with its cell in r²SCAN (our DFT code). The gap with vibrations is from one snapshot, so its difference from the gap at rest is noisy. A gap is at Γ. It passes over one filled level for every 20 anions, and up to as many empty ones that are spread over fewer than ten atoms. The number of empty levels that are passed over is 0 in r²SCAN, 0 in HSE06, and in dielectric-dependent PBE0 0 at rest and 1 in the snapshot. So those four gaps may not all end on the same level. With no empty level passed over in each, and the same filled ones, the gaps would be 3.50, 4.60, 5.90 and 5.52 eV. Our DFT code is version 0.2.0, and VASP is version 6.6.1, in our patched build r10. PET-MAD gives forces in two ways, as the gradient of its energy and by a quicker direct prediction, which needn't agree with it. This cell was quenched with the gradient, and the glasses in the method's own check against measurements with the direct forces. The optical permittivity is from r²SCAN in VASP.", "check_against_measurements": {"summary": "This method failed its check, against 20 barriers for holes by photoemission on MoS₂ and WS₂ of one or more layers. A change of insulator was 1.31 eV off (root mean square), where 0.5 was allowed and predicting no change gives 1.28. The values were 1.0 eV off, and the worst, one each of TiO₂ and ZnO, 2.5 eV. Three changes of channel on silica were 0.95 eV off, against 0.57. Six conduction edges by internal photoemission were from 0.4 eV too low to 1.4 eV too high. These figures are from before hydrogen was tethered to the anions in the melt. The channel's gap, which the barrier for electrons subtracts, is unchecked, as are the density, the permittivity and the bonds.", "properties": {}}, "caveats": ["By our own rule, a cell is partly crystallised if its cations' strongest Bragg peak is over half a perfect crystal's. Glassy ones have 0.15 to 0.4 of it, and some lie between.", "The hybrid's gaps of these glasses can miss those of real films by about 2 eV either way. Silica's is 9.9 eV against a measured 8.9 (Afanas'ev and Stesmans, 2000)."], "quench_ps": 13.8, "partly_crystallised": false, "density_g_cm3": 3.407, "optical_permittivity_zz": 3.274, "gap_ev": {"r2scan": 3.496, "hse06": 4.604, "dielectric_dependent_pbe0": 5.901, "dielectric_dependent_pbe0_with_vibrations": 5.849}, "cations": {"Al": {"anions_around": 4.167, "median_bond_angstrom": 1.779}, "Nb": {"anions_around": 5.222, "median_bond_angstrom": 1.927}}, "largest_force_left_ev_angstrom": 0.064, "structure_from_learned_potential": {"lattice_angstrom": [[11.747, 0.0, 0.0], [0.0, 11.747, 0.0], [0.0, 0.0, 11.747]], "sites_fractional": [["Nb", 0.8816, 0.8494, 0.8207], ["O", 0.7111, 0.019, 0.1221], ["O", 0.8015, 0.4185, 0.5755], ["Nb", 0.3538, 0.8335, 0.8158], ["Al", 0.3277, 0.0563, 0.6893], ["Nb", 0.2704, 0.5499, 0.7612], ["O", 0.7422, 0.593, 0.0769], ["Nb", 0.1146, 0.4038, 0.4995], ["Al", 0.2823, 0.2288, 0.3393], ["O", 0.9634, 0.1901, 0.2094], ["Al", 0.7939, 0.5541, 0.6442], ["O", 0.0066, 0.7822, 0.375], ["O", 0.8897, 0.5005, 0.7512], ["Al", 0.9045, 0.3518, 0.7005], ["Al", 0.1085, 0.9861, 0.7189], ["Al", 0.4481, 0.0429, 0.4434], ["Nb", 0.9907, 0.8306, 0.1059], ["O", 0.4629, 0.3515, 0.5714], ["Al", 0.9333, 0.3146, 0.2834], ["O", 0.6791, 0.5869, 0.7342], ["O", 0.7418, 0.8605, 0.731], ["O", 0.8894, 0.4132, 0.1816], ["O", 0.2268, 0.697, 0.2862], ["Nb", 0.3574, 0.2749, 0.892], ["O", 0.3119, 0.093, 0.3976], ["O", 0.8652, 0.5904, 0.3127], ["Al", 0.9955, 0.4866, 0.8601], ["O", 0.209, 0.2697, 0.9382], ["O", 0.342, 0.4103, 0.7999], ["O", 0.8384, 0.9731, 0.9027], ["O", 0.0685, 0.5658, 0.4823], ["O", 0.1097, 0.9032, 0.2026], ["O", 0.6665, 0.2297, 0.5635], ["O", 0.5167, 0.7759, 0.7656], ["Nb", 0.5539, 0.0811, 0.0511], ["O", 0.0044, 0.8275, 0.9534], ["O", 0.4937, 0.9132, 0.4808], ["O", 0.8407, 0.7937, 0.1685], ["O", 0.5485, 0.1298, 0.3715], ["Al", 0.3864, 0.4797, 0.5569], ["O", 0.2103, 0.8889, 0.4331], ["O", 0.843, 0.0091, 0.3443], ["O", 0.6411, 0.0713, 0.7062], ["O", 0.4331, 0.1525, 0.9688], ["Nb", 0.078, 0.0863, 0.1905], ["O", 0.8533, 0.2506, 0.3974], ["O", 0.0202, 0.336, 0.6033], ["O", 0.9169, 0.5283, 0.9777], ["O", 0.4721, 0.7335, 0.3315], ["Al", 0.9148, 0.1075, 0.4324], ["O", 0.2322, 0.3075, 0.456], ["O", 0.3343, 0.5892, 0.922], ["Al", 0.147, 0.8171, 0.3276], ["O", 0.7001, 0.1557, 0.9574], ["O", 0.5896, 0.2223, 0.1441], ["Nb", 0.5499, 0.2616, 0.2893], ["O", 0.3994, 0.3047, 0.2876], ["O", 0.73, 0.4084, 0.9038], ["O", 0.4343, 0.5728, 0.6631], ["O", 0.853, 0.6614, 0.5603], ["O", 0.1949, 0.1833, 0.2284], ["O", 0.3607, 0.8241, 0.961], ["Al", 0.7027, 0.2672, 0.8618], ["O", 0.0121, 0.6681, 0.1374], ["O", 0.5996, 0.7005, 0.538], ["O", 0.5656, 0.2786, 0.7916], ["O", 0.041, 0.3797, 0.3618], ["O", 0.3744, 0.5265, 0.4168], ["Nb", 0.4511, 0.5358, 0.0047], ["Nb", 0.8826, 0.5655, 0.1438], ["Nb", 0.0527, 0.1972, 0.9149], ["Nb", 0.5193, 0.2288, 0.6476], ["O", 0.431, 0.1082, 0.5806], ["O", 0.2403, 0.9563, 0.7857], ["Al", 0.8179, 0.0723, 0.0171], ["Nb", 0.6015, 0.9284, 0.7774], ["O", 0.9229, 0.9871, 0.1182], ["Al", 0.762, 0.1383, 0.6473], ["O", 0.8049, 0.2455, 0.7468], ["Al", 0.5574, 0.6601, 0.672], ["O", 0.1116, 0.0945, 0.0367], ["O", 0.9151, 0.1848, 0.9838], ["O", 0.6706, 0.8459, 0.3305], ["Al", 0.1859, 0.029, 0.4583], ["O", 0.8284, 0.7029, 0.8676], ["O", 0.2407, 0.4821, 0.6072], ["Al", 0.744, 0.3259, 0.4724], ["O", 0.8744, 0.091, 0.5718], ["O", 0.422, 0.5653, 0.1597], ["O", 0.5827, 0.5943, 0.9376], ["O", 0.0527, 0.1025, 0.7944], ["O", 0.2721, 0.7129, 0.7457], ["O", 0.1253, 0.5409, 0.8185], ["O", 0.193, 0.0501, 0.6076], ["Nb", 0.946, 0.6515, 0.4334], ["O", 0.4452, 0.3804, 0.9968], ["O", 0.0017, 0.8821, 0.7197], ["O", 0.0032, 0.3387, 0.8333], ["Nb", 0.368, 0.6296, 0.2988], ["Nb", 0.7693, 0.923, 0.2397], ["Al", 0.5666, 0.7977, 0.4332], ["O", 0.3592, 0.1917, 0.7514], ["O", 0.06, 0.0821, 0.3927], ["O", 0.6491, 0.3636, 0.3638], ["O", 0.4826, 0.0051, 0.1543], ["O", 0.5914, 0.9554, 0.9278], ["O", 0.4407, 0.9683, 0.7453], ["Nb", 0.7446, 0.5644, 0.9084]]}, "structure_after_r2scan": {"lattice_angstrom": [[11.646, 0.018, 0.122], [0.018, 11.851, 0.136], [0.122, 0.136, 11.693]], "sites_fractional": [["Nb", 0.8799, 0.8491, 0.8223], ["O", 0.7096, 0.0174, 0.1247], ["O", 0.8005, 0.4185, 0.5741], ["Nb", 0.3469, 0.8291, 0.8137], ["Al", 0.327, 0.0578, 0.6918], ["Nb", 0.2689, 0.5526, 0.7529], ["O", 0.7439, 0.5918, 0.0771], ["Nb", 0.1189, 0.4008, 0.4955], ["Al", 0.2856, 0.2259, 0.3376], ["O", 0.968, 0.1898, 0.2085], ["Al", 0.7905, 0.5516, 0.6423], ["O", 0.004, 0.7817, 0.3708], ["O", 0.8846, 0.4977, 0.7513], ["Al", 0.9032, 0.3515, 0.6997], ["Al", 0.1061, 0.9878, 0.7202], ["Al", 0.4519, 0.0445, 0.4451], ["Nb", 0.9941, 0.8305, 0.1081], ["O", 0.4659, 0.3523, 0.571], ["Al", 0.9406, 0.3132, 0.2826], ["O", 0.6761, 0.5848, 0.7355], ["O", 0.738, 0.8624, 0.7351], ["O", 0.8952, 0.4123, 0.1809], ["O", 0.2268, 0.7016, 0.2903], ["Nb", 0.3565, 0.2788, 0.8931], ["O", 0.3149, 0.0904, 0.3969], ["O", 0.8658, 0.5863, 0.3126], ["Al", 0.994, 0.484, 0.8559], ["O", 0.2057, 0.2724, 0.9401], ["O", 0.3366, 0.4103, 0.7969], ["O", 0.8353, 0.9707, 0.9047], ["O", 0.0708, 0.5619, 0.4736], ["O", 0.1134, 0.9051, 0.2032], ["O", 0.6683, 0.2298, 0.5654], ["O", 0.5135, 0.7747, 0.7682], ["Nb", 0.5508, 0.0814, 0.0547], ["O", 0.002, 0.8299, 0.9544], ["O", 0.4925, 0.9141, 0.4844], ["O", 0.8432, 0.7942, 0.1728], ["O", 0.5557, 0.1308, 0.3742], ["Al", 0.3899, 0.4799, 0.553], ["O", 0.2062, 0.8882, 0.4394], ["O", 0.8448, 0.0121, 0.3454], ["O", 0.6371, 0.0738, 0.7121], ["O", 0.431, 0.1581, 0.9755], ["Nb", 0.0829, 0.0859, 0.1898], ["O", 0.8586, 0.2502, 0.3996], ["O", 0.0197, 0.3357, 0.6006], ["O", 0.918, 0.5257, 0.9757], ["O", 0.4734, 0.7364, 0.3337], ["Al", 0.9157, 0.1062, 0.4345], ["O", 0.236, 0.3016, 0.4563], ["O", 0.3379, 0.5916, 0.9076], ["Al", 0.147, 0.8207, 0.3313], ["O", 0.6987, 0.1525, 0.9557], ["O", 0.5944, 0.2218, 0.1426], ["Nb", 0.5559, 0.2612, 0.2885], ["O", 0.4039, 0.3031, 0.2861], ["O", 0.7266, 0.4064, 0.9077], ["O", 0.4339, 0.5727, 0.6587], ["O", 0.8549, 0.6588, 0.5598], ["O", 0.2004, 0.1806, 0.2262], ["O", 0.3484, 0.8156, 0.9598], ["Al", 0.6987, 0.2683, 0.8638], ["O", 0.0133, 0.6674, 0.1341], ["O", 0.6014, 0.7021, 0.5397], ["O", 0.5618, 0.2811, 0.7941], ["O", 0.0502, 0.3768, 0.356], ["O", 0.3768, 0.5253, 0.4115], ["Nb", 0.4483, 0.5405, 0.0012], ["Nb", 0.8846, 0.5638, 0.1433], ["Nb", 0.052, 0.197, 0.9135], ["Nb", 0.518, 0.2293, 0.6503], ["O", 0.4319, 0.1107, 0.5811], ["O", 0.2366, 0.9562, 0.7887], ["Al", 0.8167, 0.0697, 0.0165], ["Nb", 0.5969, 0.929, 0.7824], ["O", 0.924, 0.9854, 0.1191], ["Al", 0.7613, 0.1385, 0.6517], ["O", 0.803, 0.2458, 0.7482], ["Al", 0.5559, 0.6612, 0.6745], ["O", 0.1143, 0.093, 0.0342], ["O", 0.9141, 0.1831, 0.9866], ["O", 0.6725, 0.8491, 0.3347], ["Al", 0.1872, 0.0279, 0.4603], ["O", 0.8311, 0.7001, 0.8633], ["O", 0.2418, 0.4806, 0.6014], ["Al", 0.7461, 0.3261, 0.4717], ["O", 0.8743, 0.0884, 0.5758], ["O", 0.4151, 0.5757, 0.1545], ["O", 0.585, 0.5962, 0.9403], ["O", 0.0507, 0.1033, 0.7946], ["O", 0.2675, 0.715, 0.7355], ["O", 0.1216, 0.5431, 0.8108], ["O", 0.1941, 0.0524, 0.6085], ["Nb", 0.9466, 0.6485, 0.4301], ["O", 0.4403, 0.3867, 0.9944], ["O", 0.9999, 0.8841, 0.719], ["O", 0.0018, 0.338, 0.8306], ["Nb", 0.3692, 0.6352, 0.2981], ["Nb", 0.7736, 0.9251, 0.2423], ["Al", 0.5652, 0.7997, 0.4356], ["O", 0.361, 0.1896, 0.7554], ["O", 0.0619, 0.0809, 0.3942], ["O", 0.6538, 0.3631, 0.3609], ["O", 0.4786, 0.012, 0.1656], ["O", 0.582, 0.9554, 0.9335], ["O", 0.4375, 0.9644, 0.7434], ["Nb", 0.7471, 0.5609, 0.9081]]}, "run_times": ["r²SCAN and HSE06 on the channel in our DFT code, 2 runs (3 to 12 atoms): 22 to 28 s each on 16 vCPUs (AMD EPYC, Intel Xeon).", "melt and quench of the film with PET-MAD, 16 runs (132 atoms): 2,175 to 5,385 s each on 4 vCPUs (AMD EPYC).", "relaxation of the sheet on the film with PET-MAD and D3, 16 runs (168 atoms): 297 to 723 s each on 4 vCPUs (AMD EPYC, Intel Xeon).", "r²SCAN+rVV10 relaxation of the stack in our DFT code, 16 runs (168 atoms): 68 to 136 s each on 16 vCPUs (AMD EPYC, Intel Xeon).", "melt, quench and vibrations of the glass with PET-MAD, on its energy's gradient, 6 runs (108 atoms): 4,153 to 4,322 s each on 4 vCPUs (AMD EPYC).", "r²SCAN relaxation of the glass in our DFT code, 6 runs (108 atoms): 162 to 330 s each on 16 vCPUs (AMD EPYC, Intel Xeon).", "levels of the glass in our DFT code, once with HSE06 and twice with dielectric-dependent PBE0, 6 runs (108 atoms): 221 to 320 s each on 16 vCPUs (AMD EPYC, Intel Xeon)."]}